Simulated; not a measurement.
{"subject": "A step of wet etching: the Si–O bond of Si(OH)F₂–OSiH₃, attacked in water by OH⁻ with N(CH₃)₄⁺, with 3 further water molecules", "context": "The cluster is a free molecule that stands for one site of SiO₂, with no lattice to hold it. The etchant is met in concentrated TMAH. Clusters and etchants are crossed systematically, so this needn't be a workable etch, and one step's rate isn't a film's etch rate.", "cluster_smiles": "O[Si:1](F)(F)[O:2][SiH3]", "etchant_smiles": "[OH-:3].C[N+](C)(C)C", "numbered_atoms": "1 is the centre, 2 leaves it, and 3 or an atom like it attacks. Protons on N, O, S and halogens are free to move, so the names are of the starting forms.", "total_charge": 0, "method": {"search": "A learned potential (OrbMol-v2), with a correction for the solvent that we fitted to DFT, searched at random for the complexes, intermediates and saddles, with protons passing directly or by way of the other molecules. It kept only paths on which the named etchant breaks the named bond, though a water may bind the centre too, and which leave the cluster's other bonds whole. So an attack by another of the molecules, on another bond or on a capping group may be faster. Most of that search ran on a quicker network that we taught to copy the potential, which then refined the lowest. All structures are closed shells, so no path by way of radicals, or of the solid's own electrons and holes, was searched.", "structures_and_vibrations": "B3LYP-D4 in PySCF, in a C-PCM continuum of water with SMD's radii (but at least 2 Å for metals), then converged the lowest candidates, followed each saddle downhill to both its ends by relaxations in short steps, and gave the vibrations, by differences of its forces. Its basis is def2-SVP on H to F, and def2-TZVP on heavier atoms without the main groups' f functions, with diffuse functions on N, chalcogens and halogens. Every structure, vibration and energy here is from DFT or beyond. ", "energies": "Final energies are single points by PySCF, in the def2-TZVPD basis with density fitting, in SMD's continuum of water at 25 °C, with SMD18's radii for Br and I and at least 2 Å for each metal. Elements past Kr have def2's scalar-relativistic core potentials, and there is no other relativity, no spin–orbit coupling and no counterpoise correction. The second continuum is C-PCM, with 1.2 times the van der Waals radii (1.32 Å for H, and at least 2.4 Å for metals) and no surface tensions. The values in a vacuum are on the same structures. There most ions with two or more negative charges don't bind their last electrons, which only the basis holds in. CCSD(T) is a composite estimate of its basis limit in a vacuum, with ωB97M-V's solvation energy added: Hartree–Fock in quadruple zeta, MP2's correlation extrapolated from triple and quadruple zeta (both by PySCF), and Psi4's DLPNO-CCSD(T) less its local MP2 in triple zeta, with its normal cut-offs, but for a tight one on pairs and looser ones on triples. The bases are jun-cc-pV(n+d)Z for H, B to F and Al to Cl, cc-pwCVnZ for the d block, and aug-cc-pwCVnZ less its highest diffuse shell for the heavier p block, with core potentials from Cu on. The d block's outer cores and the heavier p block's d shells are correlated, and other cores are frozen. On 14 small reactions of ours, the local approximation was 0.014 eV (0.6% of their mean size) from canonical CCSD(T) on average, and at most 0.04 eV (3%), and bound every complex a little too weakly.", "charges_and_bond_orders": "Charges, Wiberg's bond orders (both in intrinsic atomic orbitals) and frontier levels are ωB97M-V's in SMD. Atoms are numbered by their lines in that point's own structure, and angles are in degrees.", "free_energies": "A free energy adds to each method's energy the zero-point and thermal terms of a rigid rotor and harmonic oscillator, with Grimme's free-rotor entropy for soft modes, at 1 mol/L. Each state is the lowest arrangement that was found for it, with no symmetry number or entropy of conformers, so values are for one bond. Changes of conformer and of hydrogen bonds, the moves of protons away from an intermediate's centre or within the reactants' and products' complexes, and a metal's uptake of water are all taken to be fast.", "barriers_and_rates": "The barrier is the largest rise in free energy along the path, from the separate reactants, their complex, or any intermediate that is reached before that rise's top. B3LYP-D4, with estimated thermal terms, judges which minima off the path are so reached. But where such a minimum seemed deep enough to raise the barrier, and its way in lay within about 30 kJ/mol of that top, ωB97M-V at 25 °C settles it for all methods. Every method's barrier is along the path that is lowest by ωB97M-V, which needn't be its own lowest. Rates are Eyring's, with no tunnelling or recrossing. The continuum is that of pure water at 25 °C at every temperature, which is a rough stand-in for a hot or concentrated bath, and its own entropy is counted in the energy. Bringing molecules together costs a gas's entropy here, so a barrier from the separate reactants probably grows too fast with temperature, by roughly 15 kJ/mol in 100 K, and these rates give no reliable activation energy."}, "known_errors": "These calculations missed their check against measurements, in every method. On 31 measured rates of molecules in water, ωB97M-V's barriers are 13 kJ/mol (17%) off on average, which is over a hundredfold in rate. It orders 49 of 53 clearly different pairs of molecules' rates rightly, but its differences are about as far off as the measured ones are large. Against 19 etch rates of Si, Ge and their compounds, each taken as one site's barrier, it's 27 kJ/mol (30%) off, and orders only 16 of 21 clear pairs rightly, so it doesn't predict selectivities. Its 22 activation energies are 30 kJ/mol (51%) too low on average. No molecule tested an oxidation, fluoride's attack on Si, or any bond of Si or Ge but Si–O, and nothing tested HfO₂, ZrO₂, a low-k film or any III–V compound but AlN. For Si–O bonds, ωB97M-V's barriers are 13 kJ/mol (19%) too high on average for four methylsiloxanes with H₃O⁺ and OH⁻, but 30 (30%) too low against six etch rates of silica. Water's own path also runs in such a bath, so a barrier above water's doesn't mean that this etchant slows the step. In our own tests, three new searches in place of the one, with an earlier and less thorough way of following them up, moved 102 barriers by 4 kJ/mol (6%) on average, 13 of them by over 10, and by at most 26. Converging and vibrating the structures again in a triple-zeta basis on every atom moved 21 smaller cases' barriers by 1.2 kJ/mol (1.4%) on average, and by at most 4. The forces leave out the grid's response. Adding it, on a finer grid, moved 34 structures' free energies by 0.3 kJ/mol on average (0.4% of a typical barrier), and by at most 3.", "separate_reactants": {"about": "The zero of every level is the cluster alone at 1 mol/L, and the etchant together with its waters at 1 mol/L, each in the continuum. That leaves out the coming together of C₄H₁₂N⁺ and OH⁻ from a dilute bath, whose free energy is +6 kJ/mol by ωB97M-V at 1 mol/L, from three waters round each.", "cluster": {"centre": "Si2", "centre's_charge": 2.09, "centre's_neighbours": [{"atoms": "Si2–O5", "group": "O(Si), which leaves", "length_ang": 1.585, "bond_order": 0.78, "charge": -1.02, "hydrogen_bonds_accepted": 0}, {"atoms": "Si2–O1", "group": "OH", "length_ang": 1.609, "bond_order": 0.79, "charge": -0.91, "hydrogen_bonds_accepted": 0, "angle_from_the_leaving_atom": 111}, {"atoms": "Si2–F3", "group": "F", "length_ang": 1.598, "bond_order": 0.64, "charge": -0.58, "hydrogen_bonds_accepted": 0, "angle_from_the_leaving_atom": 110}, {"atoms": "Si2–F4", "group": "F", "length_ang": 1.598, "bond_order": 0.64, "charge": -0.58, "hydrogen_bonds_accepted": 0, "angle_from_the_leaving_atom": 110}], "highest_filled_eV": -11.554, "lowest_empty_eV": 0.622, "imaginary_modes_counted_as_real_per_cm": ["61i"]}, "etchant_with_its_waters": {"molecules": "C₄H₁₂N⁺ + OH⁻ + 3 H₂O", "highest_filled_eV": -9.823}}, "mechanism": "associative: the centre takes a new group, and the bond breaks afterwards", "lowest_path_found": [{"point": "the reactants' complex", "molecules": "Si₂H₃O₂F₂⁻ + C₄H₁₂N⁺ + 4 H₂O", "free_energy_at_25_C_kJ_per_mol": {"ωB97M-V": -44.4, "PBE0-D3(BJ)": -43.2, "r²SCAN-D4": -43.5, "LC-ωPBE-D3(BJ)": -41.9, "ωB97M-V in C-PCM": -48.2}, "energy_without_thermal_terms_by_ωB97M-V_kJ_per_mol": -110.2, "centre": "Si2", "centre's_charge": 1.99, "centre's_neighbours": [{"atoms": "Si2–O5", "group": "O(Si), which leaves", "length_ang": 1.621, "bond_order": 0.72, "charge": -1.02, "hydrogen_bonds_accepted": 0}, {"atoms": "Si2–O1", "group": "O", "length_ang": 1.564, "bond_order": 1.0, "charge": -1.05, "hydrogen_bonds_accepted": 3, "angle_from_the_leaving_atom": 117}, {"atoms": "Si2–F3", "group": "F", "length_ang": 1.617, "bond_order": 0.61, "charge": -0.59, "hydrogen_bonds_accepted": 0, "angle_from_the_leaving_atom": 106}, {"atoms": "Si2–F4", "group": "F", "length_ang": 1.616, "bond_order": 0.61, "charge": -0.59, "hydrogen_bonds_accepted": 0, "angle_from_the_leaving_atom": 105}]}, {"point": "saddle 1", "what": "Between the two ends of its descents, Si2–O14 forms, H16 moves from O7 to O1 and H35 moves from O14 to O7.", "unstable_mode_per_cm": "190i", "that_mode_mostly_changes": ["Si2–O14"], "free_energy_at_25_C_kJ_per_mol": {"ωB97M-V": 10.7, "PBE0-D3(BJ)": 14.5, "r²SCAN-D4": 6.0, "LC-ωPBE-D3(BJ)": 17.4, "ωB97M-V in C-PCM": -3.9}, "energy_without_thermal_terms_by_ωB97M-V_kJ_per_mol": -60.7, "centre": "Si2", "centre's_charge": 1.98, "centre's_neighbours": [{"atoms": "Si2–O5", "group": "O(Si), which leaves", "length_ang": 1.629, "bond_order": 0.72, "charge": -1.02, "hydrogen_bonds_accepted": 0}, {"atoms": "Si2–O1", "group": "OH", "length_ang": 1.612, "bond_order": 0.83, "charge": -0.96, "hydrogen_bonds_accepted": 0, "angle_from_the_leaving_atom": 122}, {"atoms": "Si2–F3", "group": "F", "length_ang": 1.621, "bond_order": 0.6, "charge": -0.59, "hydrogen_bonds_accepted": 0, "angle_from_the_leaving_atom": 114}, {"atoms": "Si2–F4", "group": "F", "length_ang": 1.649, "bond_order": 0.56, "charge": -0.62, "hydrogen_bonds_accepted": 0, "angle_from_the_leaving_atom": 97}, {"atoms": "Si2–O14", "group": "OH₂", "length_ang": 2.253, "bond_order": 0.23, "charge": -0.76, "hydrogen_bonds_accepted": 0, "angle_from_the_leaving_atom": 83}], "other_changing_bonds": [{"atoms": "O1–H16", "length_ang": 1.04, "bond_order": 0.62}, {"atoms": "O7–H16", "length_ang": 1.493, "bond_order": 0.22}]}, {"point": "intermediate 1", "what": "an adduct", "molecules": "Si₂H₅O₃F₂⁻ + C₄H₁₂N⁺ + 3 H₂O", "free_energy_at_25_C_kJ_per_mol": {"ωB97M-V": -62.4, "PBE0-D3(BJ)": -53.2, "r²SCAN-D4": -57.0, "LC-ωPBE-D3(BJ)": -56.8, "ωB97M-V in C-PCM": -72.2}, "energy_without_thermal_terms_by_ωB97M-V_kJ_per_mol": -140.9, "centre": "Si2", "centre's_charge": 1.94, "centre's_neighbours": [{"atoms": "Si2–O5", "group": "O(Si), which leaves", "length_ang": 1.664, "bond_order": 0.67, "charge": -1.02, "hydrogen_bonds_accepted": 0}, {"atoms": "Si2–O1", "group": "OH", "length_ang": 1.681, "bond_order": 0.68, "charge": -0.88, "hydrogen_bonds_accepted": 1, "angle_from_the_leaving_atom": 119}, {"atoms": "Si2–F3", "group": "F", "length_ang": 1.741, "bond_order": 0.47, "charge": -0.65, "hydrogen_bonds_accepted": 0, "angle_from_the_leaving_atom": 91}, {"atoms": "Si2–F4", "group": "F", "length_ang": 1.711, "bond_order": 0.47, "charge": -0.62, "hydrogen_bonds_accepted": 1, "angle_from_the_leaving_atom": 90}, {"atoms": "Si2–O7", "group": "OH", "length_ang": 1.678, "bond_order": 0.69, "charge": -0.89, "hydrogen_bonds_accepted": 1, "angle_from_the_leaving_atom": 120}]}, {"point": "saddle 2", "what": "Between the two ends of its descents, Si2–O5 breaks.", "unstable_mode_per_cm": "110i", "that_mode_mostly_changes": ["Si2–O5"], "free_energy_at_25_C_kJ_per_mol": {"ωB97M-V": -3.2, "PBE0-D3(BJ)": -2.1, "r²SCAN-D4": -10.6, "LC-ωPBE-D3(BJ)": 3.9, "ωB97M-V in C-PCM": -12.8}, "energy_without_thermal_terms_by_ωB97M-V_kJ_per_mol": -79.7, "centre": "Si2", "centre's_charge": 2.01, "centre's_neighbours": [{"atoms": "Si2–O5", "group": "O(Si), which leaves", "length_ang": 2.552, "bond_order": 0.14, "charge": -1.03, "hydrogen_bonds_accepted": 2}, {"atoms": "Si2–O1", "group": "OH", "length_ang": 1.618, "bond_order": 0.79, "charge": -0.93, "hydrogen_bonds_accepted": 0, "angle_from_the_leaving_atom": 82}, {"atoms": "Si2–F3", "group": "F", "length_ang": 1.613, "bond_order": 0.61, "charge": -0.58, "hydrogen_bonds_accepted": 0, "angle_from_the_leaving_atom": 77}, {"atoms": "Si2–F4", "group": "F", "length_ang": 1.631, "bond_order": 0.58, "charge": -0.61, "hydrogen_bonds_accepted": 0, "angle_from_the_leaving_atom": 174}, {"atoms": "Si2–O7", "group": "OH", "length_ang": 1.613, "bond_order": 0.81, "charge": -0.93, "hydrogen_bonds_accepted": 0, "angle_from_the_leaving_atom": 83}]}, {"point": "the products' complex", "molecules": "SiHO₂F₂⁻ + C₄H₁₂N⁺ + SiH₄O + 3 H₂O", "free_energy_at_25_C_kJ_per_mol": {"ωB97M-V": -38.6, "PBE0-D3(BJ)": -41.1, "r²SCAN-D4": -42.3, "LC-ωPBE-D3(BJ)": -34.6, "ωB97M-V in C-PCM": -45.4}, "energy_without_thermal_terms_by_ωB97M-V_kJ_per_mol": -109.9, "centre": "Si2", "centre's_charge": 1.98, "centre's_neighbours": [{"atoms": "Si2–O5", "group": "OH(Si), which leaves", "length_ang": 3.662, "bond_order": 0, "charge": -0.93, "hydrogen_bonds_accepted": 1}, {"atoms": "Si2–O1", "group": "OH", "length_ang": 1.623, "bond_order": 0.78, "charge": -0.95, "hydrogen_bonds_accepted": 0}, {"atoms": "Si2–F3", "group": "F", "length_ang": 1.623, "bond_order": 0.59, "charge": -0.6, "hydrogen_bonds_accepted": 0}, {"atoms": "Si2–F4", "group": "F", "length_ang": 1.622, "bond_order": 0.6, "charge": -0.6, "hydrogen_bonds_accepted": 0}, {"atoms": "Si2–O7", "group": "O", "length_ang": 1.568, "bond_order": 1.0, "charge": -1.07, "hydrogen_bonds_accepted": 2}], "imaginary_modes_counted_as_real_per_cm": ["12i"]}], "barrier": {"at_25_C_kJ_per_mol": {"ωB97M-V": 59.1, "PBE0-D3(BJ)": 57.8, "r²SCAN-D4": 49.5, "LC-ωPBE-D3(BJ)": 60.7, "ωB97M-V in C-PCM": 59.4}, "range_over_the_methods_kJ_per_mol": 11.2, "that_range_as_percent_of_ωB97M-V's_barrier": 19, "by_ωB97M-V_it_runs": "from intermediate 1 to saddle 2", "its_parts_by_ωB97M-V_kJ_per_mol": {"energy_in_a_vacuum": 109.2, "the_continuum": -48.0, "zero_point_energy": -4.6, "thermal_enthalpy": -3.5, "minus_T_times_entropy": 6.1}, "the_same_rise_by_the_structures'_B3LYP-D4_kJ_per_mol": 56.4}, "rates": [{"celsius": 25, "barrier_by_ωB97M-V_kJ_per_mol": 59.1, "log10_of_the_rate_per_second_with_1_mol_per_L_of_etchant_with_its_parts_together": {"ωB97M-V": 2.4, "PBE0-D3(BJ)": 2.7, "r²SCAN-D4": 4.1, "LC-ωPBE-D3(BJ)": 2.2, "ωB97M-V in C-PCM": 2.4}}, {"celsius": 80, "barrier_by_ωB97M-V_kJ_per_mol": 60.0, "log10_of_the_rate_per_second_with_1_mol_per_L_of_etchant_with_its_parts_together": {"ωB97M-V": 4.0, "PBE0-D3(BJ)": 4.0, "r²SCAN-D4": 5.3, "LC-ωPBE-D3(BJ)": 3.8, "ωB97M-V in C-PCM": 4.0}}], "another_path": {"mechanism": "associative: the centre takes a new group, and the bond breaks afterwards", "points": ["the reactants' complex", {"point": "saddle 3", "what": "Between the two ends of its descents, Si2–O14 forms and H16 moves from O7 to O1.", "unstable_mode_per_cm": "765i", "that_mode_mostly_changes": ["O7–H16", "O1–H16"], "free_energy_at_25_C_kJ_per_mol": {"ωB97M-V": 11.4, "PBE0-D3(BJ)": 13.0, "r²SCAN-D4": 3.9, "LC-ωPBE-D3(BJ)": 14.6, "ωB97M-V in C-PCM": 4.6}, "energy_without_thermal_terms_by_ωB97M-V_kJ_per_mol": -59.7, "note": "By ωB97M-V, with the thermal terms, it lies under a neighbouring minimum, and so is no barrier from that side.", "centre": "Si2", "centre's_charge": 1.93, "centre's_neighbours": [{"atoms": "Si2–O5", "group": "O(Si), which leaves", "length_ang": 1.655, "bond_order": 0.67, "charge": -1.03, "hydrogen_bonds_accepted": 0}, {"atoms": "Si2–O1", "group": "OH", "length_ang": 1.598, "bond_order": 0.91, "charge": -1.03, "hydrogen_bonds_accepted": 0, "angle_from_the_leaving_atom": 123}, {"atoms": "Si2–F3", "group": "F", "length_ang": 1.639, "bond_order": 0.58, "charge": -0.6, "hydrogen_bonds_accepted": 0, "angle_from_the_leaving_atom": 116}, {"atoms": "Si2–F4", "group": "F", "length_ang": 1.694, "bond_order": 0.52, "charge": -0.63, "hydrogen_bonds_accepted": 0, "angle_from_the_leaving_atom": 94}, {"atoms": "Si2–O14", "group": "OH₂", "length_ang": 2.038, "bond_order": 0.32, "charge": -0.72, "hydrogen_bonds_accepted": 0, "angle_from_the_leaving_atom": 83}], "other_changing_bonds": [{"atoms": "O1–H16", "length_ang": 1.189, "bond_order": 0.44}, {"atoms": "O7–H16", "length_ang": 1.231, "bond_order": 0.41}]}, {"point": "intermediate 2", "what": "an adduct", "molecules": "Si₂H₆O₃F₂ + C₄H₁₂N⁺ + OH⁻ + 2 H₂O", "free_energy_at_25_C_kJ_per_mol": {"ωB97M-V": 13.6, "PBE0-D3(BJ)": 15.1, "r²SCAN-D4": 6.2, "LC-ωPBE-D3(BJ)": 16.8, "ωB97M-V in C-PCM": 0.4}, "energy_without_thermal_terms_by_ωB97M-V_kJ_per_mol": -63.4, "centre": "Si2", "centre's_charge": 1.95, "centre's_neighbours": [{"atoms": "Si2–O5", "group": "O(Si), which leaves", "length_ang": 1.653, "bond_order": 0.68, "charge": -1.03, "hydrogen_bonds_accepted": 0}, {"atoms": "Si2–O1", "group": "OH", "length_ang": 1.628, "bond_order": 0.8, "charge": -0.96, "hydrogen_bonds_accepted": 0, "angle_from_the_leaving_atom": 122}, {"atoms": "Si2–F3", "group": "F", "length_ang": 1.638, "bond_order": 0.59, "charge": -0.6, "hydrogen_bonds_accepted": 0, "angle_from_the_leaving_atom": 119}, {"atoms": "Si2–F4", "group": "F", "length_ang": 1.692, "bond_order": 0.52, "charge": -0.63, "hydrogen_bonds_accepted": 0, "angle_from_the_leaving_atom": 93}, {"atoms": "Si2–O14", "group": "OH₂", "length_ang": 1.925, "bond_order": 0.39, "charge": -0.72, "hydrogen_bonds_accepted": 0, "angle_from_the_leaving_atom": 86}]}, {"point": "saddle 4", "what": "Between the two ends of its descents, H33 moves from O13 to O7 and H36 moves from O14 to O13.", "unstable_mode_per_cm": "950i", "that_mode_mostly_changes": ["O7–H33", "O13–H33"], "free_energy_at_25_C_kJ_per_mol": {"ωB97M-V": 12.4, "PBE0-D3(BJ)": 10.8, "r²SCAN-D4": 0.1, "LC-ωPBE-D3(BJ)": 12.6, "ωB97M-V in C-PCM": 3.9}, "energy_without_thermal_terms_by_ωB97M-V_kJ_per_mol": -59.3, "note": "By ωB97M-V, with the thermal terms, it lies under a neighbouring minimum, and so is no barrier from that side.", "centre": "Si2", "centre's_charge": 1.95, "centre's_neighbours": [{"atoms": "Si2–O5", "group": "O(Si), which leaves", "length_ang": 1.656, "bond_order": 0.68, "charge": -1.03, "hydrogen_bonds_accepted": 0}, {"atoms": "Si2–O1", "group": "OH", "length_ang": 1.641, "bond_order": 0.77, "charge": -0.94, "hydrogen_bonds_accepted": 0, "angle_from_the_leaving_atom": 122}, {"atoms": "Si2–F3", "group": "F", "length_ang": 1.641, "bond_order": 0.59, "charge": -0.6, "hydrogen_bonds_accepted": 0, "angle_from_the_leaving_atom": 119}, {"atoms": "Si2–F4", "group": "F", "length_ang": 1.698, "bond_order": 0.51, "charge": -0.64, "hydrogen_bonds_accepted": 0, "angle_from_the_leaving_atom": 93}, {"atoms": "Si2–O14", "group": "OH₂", "length_ang": 1.875, "bond_order": 0.43, "charge": -0.74, "hydrogen_bonds_accepted": 0, "angle_from_the_leaving_atom": 87}], "other_changing_bonds": [{"atoms": "O7–H33", "length_ang": 1.228, "bond_order": 0.42}, {"atoms": "O13–H33", "length_ang": 1.199, "bond_order": 0.44}, {"atoms": "O13–H36", "length_ang": 1.449, "bond_order": 0.25}, {"atoms": "O14–H36", "length_ang": 1.063, "bond_order": 0.59}]}, "intermediate 1", "saddle 2", "the products' complex"], "barrier_at_25_C_kJ_per_mol": {"ωB97M-V": 59.1, "PBE0-D3(BJ)": 58.3, "r²SCAN-D4": 49.7, "LC-ωPBE-D3(BJ)": 60.7, "ωB97M-V in C-PCM": 59.4}}, "net_reaction": {"about": "That bond's reaction with the neutral reagent, between separate molecules in the continuum with no explicit water, each at 1 mol/L but for water, which is pure. Against eight measured equilibria, ωB97M-V's net reactions are 28 kJ/mol (109%) too favourable for the four in which HF replaces a borate's OH, and 6 (47%) off on average for the rest.", "smiles": "O + O[Si](F)(F)O[SiH3] >> O[SiH3] + O[Si](O)(F)F", "free_energy_at_25_C_kJ_per_mol": {"ωB97M-V": 1.2, "PBE0-D3(BJ)": 1.5, "r²SCAN-D4": 0.1, "LC-ωPBE-D3(BJ)": 3.1, "CCSD(T)": 3.9, "ωB97M-V in C-PCM": 1.9}, "energy_without_thermal_terms_by_ωB97M-V_kJ_per_mol": 16.8}, "starts_in_the_search": 9503, "series": ["Si–OSiH₃, with OH or F on the centre, in which what changes is the number of F groups on the centre", "Si(OH)F₂–OSiH₃ with each etchant"], "structures_ang": {"the separate cluster": ["O -1.799 0.250 1.042", "Si -0.204 0.268 1.256", "F 0.288 1.692 1.790", "F 0.234 -0.749 2.408", "O 0.548 -0.094 -0.092", "Si 0.784 -0.392 -1.704", "H -2.414 0.453 1.764", "H -0.520 -0.711 -2.328", "H 1.712 -1.537 -1.819", "H 1.371 0.819 -2.318"], "the reactants' complex": ["O -0.609 0.830 1.920", "Si -1.515 1.815 1.111", "F -2.359 2.817 2.058", "F -2.690 1.061 0.296", "O -0.775 2.752 0.015", "Si 0.634 3.459 -0.474", "O -0.922 -1.823 2.067", "C 0.444 -2.040 -3.127", "N -0.149 -1.099 -2.122", "C -1.447 -1.656 -1.621", "C 0.801 -0.932 -0.974", "C -0.395 0.229 -2.771", "O -0.313 0.791 4.606", "O 1.873 -1.978 2.433", "O 2.061 0.761 1.785", "H -0.867 -0.830 1.998", "H 0.285 4.521 -1.445", "H 1.334 4.049 0.692", "H 1.503 2.452 -1.123", "H -1.414 -1.988 2.884", "H -0.260 -2.149 -3.960", "H 0.613 -3.008 -2.640", "H 1.393 -1.619 -3.480", "H -2.125 -1.780 -2.474", "H -1.250 -2.623 -1.144", "H -1.870 -0.953 -0.896", "H 1.736 -0.506 -1.354", "H 0.980 -1.915 -0.525", "H 0.348 -0.261 -0.238", "H 0.563 0.628 -3.125", "H -0.837 0.903 -2.030", "H -1.084 0.084 -3.611", "H 0.343 0.092 4.741", "H -0.438 0.824 3.622", "H 2.057 -1.034 2.232", "H 0.897 -2.035 2.342", "H 1.069 0.845 1.827", "H 2.389 1.319 2.506"], "saddle 1": ["O 1.237 -1.574 -0.678", "Si 1.368 -2.047 0.858", "F 0.276 -1.537 1.942", "F 0.715 -3.552 0.691", "O 2.793 -2.504 1.501", "Si 4.180 -1.855 2.121", "O 1.947 0.794 -1.204", "C -1.839 0.576 0.207", "N -2.451 0.019 -1.043", "C -3.903 0.384 -1.094", "C -2.309 -1.474 -1.047", "C -1.748 0.591 -2.237", "O 0.701 2.916 -0.335", "O 2.168 0.024 1.243", "O 0.449 1.970 2.224", "H 1.532 -0.622 -0.973", "H 5.036 -3.013 2.478", "H 4.892 -1.030 1.119", "H 3.913 -1.068 3.347", "H 2.757 0.890 -1.724", "H -0.776 0.318 0.217", "H -2.347 0.135 1.072", "H -1.965 1.664 0.201", "H -3.988 1.477 -1.093", "H -4.400 -0.039 -0.213", "H -4.335 -0.032 -2.012", "H -1.242 -1.720 -1.016", "H -2.821 -1.873 -0.163", "H -2.767 -1.863 -1.964", "H -0.687 0.321 -2.178", "H -1.862 1.681 -2.218", "H -2.203 0.173 -3.142", "H 1.297 3.677 -0.402", "H 1.218 2.136 -0.730", "H 2.219 0.450 0.322", "H 1.555 0.613 1.742", "H 0.872 2.583 2.844", "H 0.519 2.410 1.336"], "intermediate 1": ["O 0.305 1.922 0.095", "Si 1.595 1.271 0.953", "F 1.345 2.437 2.221", "F 1.850 0.158 -0.321", "O 1.312 0.014 2.006", "Si 0.854 -0.112 3.579", "O 3.160 1.832 0.723", "C -0.903 -2.469 0.688", "N -1.828 -1.654 -0.165", "C -2.318 -0.474 0.620", "C -1.091 -1.175 -1.381", "C -2.995 -2.495 -0.585", "O -0.328 2.121 -2.564", "O 1.973 0.619 -3.032", "O 3.876 2.462 -1.937", "H -0.130 2.651 0.560", "H -0.452 0.549 3.821", "H 0.716 -1.558 3.876", "H 1.870 0.466 4.494", "H 3.402 2.554 1.321", "H -0.065 -1.834 0.993", "H -1.458 -2.819 1.567", "H -0.546 -3.321 0.097", "H -1.455 0.137 0.904", "H -3.000 0.105 -0.013", "H -2.840 -0.842 1.511", "H -0.770 -2.051 -1.958", "H -0.223 -0.594 -1.056", "H -1.771 -0.555 -1.977", "H -2.617 -3.356 -1.149", "H -3.525 -2.830 0.314", "H -3.655 -1.886 -1.213", "H -0.112 2.068 -1.601", "H -0.239 3.059 -2.788", "H 1.970 0.290 -2.111", "H 1.160 1.172 -3.054", "H 3.268 1.879 -2.440", "H 3.665 2.257 -1.000"], "saddle 2": ["O -2.928 0.313 -3.277", "Si -3.829 -0.286 -2.074", "F -4.566 0.812 -1.150", "F -5.141 -0.752 -2.922", "O -1.919 0.625 -0.648", "Si -2.203 1.875 0.335", "O -3.458 -1.672 -1.338", "C 1.792 0.730 0.315", "N 2.144 -0.001 1.576", "C 1.019 0.132 2.559", "C 2.368 -1.451 1.267", "C 3.393 0.584 2.161", "O -1.166 -1.774 0.015", "O -0.307 0.562 -2.608", "O 0.783 -1.898 -2.043", "H -1.964 0.480 -3.138", "H -0.950 2.375 0.979", "H -2.794 3.055 -0.368", "H -3.133 1.534 1.454", "H -2.607 -1.780 -0.827", "H 1.658 1.791 0.555", "H 2.609 0.598 -0.404", "H 0.863 0.312 -0.083", "H 1.293 -0.406 3.474", "H 0.117 -0.302 2.114", "H 0.866 1.197 2.770", "H 2.627 -1.968 2.198", "H 1.445 -1.862 0.844", "H 3.188 -1.529 0.544", "H 4.202 0.483 1.427", "H 3.638 0.035 3.078", "H 3.210 1.641 2.386", "H -1.326 -0.788 -0.092", "H -0.454 -1.956 -0.636", "H -0.827 0.683 -1.736", "H 0.185 1.383 -2.756", "H 1.662 -1.794 -1.651", "H 0.510 -0.985 -2.303"], "the products' complex": ["O -0.251 1.250 2.793", "Si -1.495 1.720 1.863", "F -0.893 2.802 0.813", "F -2.403 2.684 2.801", "O -2.663 0.527 -1.396", "Si -2.176 1.765 -2.364", "O -2.340 0.614 1.140", "C 1.946 1.248 -0.164", "N 2.056 -0.162 -0.662", "C 3.017 -0.922 0.200", "C 0.708 -0.817 -0.605", "C 2.547 -0.154 -2.078", "O 0.230 -1.373 3.024", "O -2.348 -2.270 -1.325", "O -1.951 -1.960 1.480", "H -0.055 0.277 2.892", "H -2.777 3.057 -1.940", "H -2.627 1.444 -3.740", "H -0.698 1.920 -2.368", "H -2.532 0.597 -0.384", "H 1.583 1.224 0.869", "H 1.237 1.787 -0.803", "H 2.938 1.712 -0.213", "H 2.642 -0.911 1.230", "H 3.997 -0.435 0.144", "H 3.079 -1.952 -0.173", "H 0.015 -0.241 -1.225", "H 0.802 -1.840 -0.986", "H 0.369 -0.827 0.435", "H 1.827 0.400 -2.692", "H 3.528 0.335 -2.103", "H 2.627 -1.191 -2.424", "H -0.545 -1.726 2.518", "H 0.097 -1.673 3.936", "H -2.455 -1.310 -1.500", "H -2.195 -2.297 -0.356", "H -2.697 -2.325 1.979", "H -2.146 -0.976 1.383"], "saddle 3": ["O 1.625 -0.503 -1.209", "Si 0.835 -1.859 -1.508", "F 1.647 -3.145 -2.119", "F 0.260 -1.451 -3.048", "O -0.674 -2.165 -0.902", "Si -2.191 -2.274 -1.528", "O 2.991 -0.010 0.726", "C -1.895 0.684 0.874", "N -1.370 1.967 0.306", "C -1.251 1.843 -1.184", "C -0.019 2.255 0.890", "C -2.310 3.085 0.642", "O 1.167 -0.998 2.343", "O 1.449 -2.691 0.248", "O 4.123 -2.379 0.564", "H 2.294 -0.246 -0.261", "H -2.264 -3.346 -2.551", "H -3.100 -2.610 -0.406", "H -2.632 -0.995 -2.132", "H 3.361 0.881 0.660", "H -1.965 0.788 1.963", "H -1.201 -0.121 0.611", "H -2.886 0.492 0.445", "H -2.243 1.619 -1.594", "H -0.551 1.031 -1.409", "H -0.876 2.793 -1.582", "H -0.122 2.339 1.978", "H 0.654 1.431 0.632", "H 0.348 3.197 0.466", "H -2.385 3.159 1.733", "H -3.290 2.858 0.206", "H -1.910 4.015 0.222", "H 1.855 -0.468 1.840", "H 0.374 -0.442 2.359", "H 2.442 -2.726 0.311", "H 1.184 -2.144 1.036", "H 3.877 -1.409 0.628", "H 4.646 -2.460 -0.248"], "intermediate 2": ["O 1.671 0.125 1.233", "Si 2.551 0.402 -0.108", "F 4.178 0.230 -0.032", "F 2.699 2.060 0.196", "O 1.850 0.635 -1.587", "Si 1.530 1.940 -2.541", "O 0.816 -2.228 1.853", "C -2.144 -0.133 1.195", "N -2.226 0.971 0.184", "C -1.753 0.466 -1.145", "C -1.360 2.114 0.622", "C -3.646 1.437 0.064", "O 0.170 -2.532 -0.609", "O 2.586 -1.463 -0.585", "O 3.242 -2.962 1.489", "H 1.318 -0.804 1.482", "H 2.787 2.625 -2.930", "H 0.857 1.427 -3.758", "H 0.633 2.908 -1.868", "H 0.261 -2.287 2.642", "H -2.493 0.253 2.160", "H -1.103 -0.464 1.267", "H -2.783 -0.958 0.859", "H -1.831 1.281 -1.874", "H -2.388 -0.376 -1.444", "H -0.713 0.139 -1.043", "H -1.725 2.474 1.591", "H -0.330 1.754 0.711", "H -1.425 2.908 -0.131", "H -3.977 1.798 1.045", "H -4.263 0.591 -0.260", "H -3.685 2.245 -0.675", "H 0.284 -2.498 0.407", "H 0.194 -3.471 -0.845", "H 2.971 -2.056 0.132", "H 1.674 -1.854 -0.757", "H 2.275 -2.790 1.771", "H 3.299 -3.909 1.291"], "saddle 4": ["O 1.662 0.001 -1.286", "Si 1.024 -1.370 -1.921", "F 1.969 -2.305 -2.882", "F 0.460 -0.545 -3.294", "O -0.492 -1.901 -1.520", "Si -1.968 -1.869 -2.250", "O 2.881 -0.108 1.098", "C -1.272 2.092 -0.702", "N -1.498 1.744 0.739", "C -2.009 0.339 0.841", "C -2.504 2.685 1.329", "C -0.203 1.860 1.488", "O 1.168 -1.658 1.798", "O 1.657 -2.446 -0.522", "O 4.277 -2.000 -0.100", "H 2.116 -0.010 -0.397", "H -1.929 -2.586 -3.548", "H -2.913 -2.560 -1.340", "H -2.445 -0.483 -2.471", "H 3.042 0.668 1.652", "H -0.903 3.123 -0.755", "H -2.224 1.997 -1.236", "H -0.529 1.400 -1.113", "H -1.263 -0.333 0.403", "H -2.956 0.272 0.292", "H -2.162 0.099 1.899", "H -2.116 3.707 1.247", "H -3.442 2.585 0.770", "H -2.656 2.417 2.382", "H 0.151 2.894 1.409", "H 0.521 1.172 1.039", "H -0.383 1.594 2.536", "H 1.995 -0.823 1.559", "H 0.316 -1.206 1.877", "H 2.651 -2.443 -0.447", "H 1.335 -2.169 0.452", "H 3.937 -1.234 0.447", "H 4.704 -2.601 0.529"]}, "run_times": ["search by a learned potential (OrbMol-v2) plus a model of solvation (38 atoms): 901 s on 32 vCPUs (AMD EPYC).", "convergence of saddles, with the descents to their ends, by B3LYP-D4 in C-PCM water, in PySCF, 4 runs (38 atoms): 1,018 to 1,772 s each on 16 vCPUs (AMD EPYC, Intel Xeon).", "relaxation of the lowest candidates by B3LYP-D4 in C-PCM water, in PySCF, 5 runs (38 atoms): 181 to 954 s each on 16 vCPUs (AMD EPYC, Intel Xeon).", "vibrations by B3LYP-D4 in C-PCM water, in PySCF, 8 runs (38 atoms): 1,066 to 1,581 s each on 32 vCPUs (AMD EPYC, Intel Xeon).", "search by a learned potential (OrbMol-v2) plus a model of solvation, 4 runs (3 to 10 atoms): 10 to 237 s each on 4 vCPUs (AMD EPYC, Intel Xeon).", "relaxation of the lowest candidates by B3LYP-D4 in C-PCM water, in PySCF, 4 runs (3 to 10 atoms): 17 to 294 s each on 4 vCPUs (AMD EPYC).", "vibrations by B3LYP-D4 in C-PCM water, in PySCF, 4 runs (3 to 10 atoms): 7 to 150 s each on 4 vCPUs (AMD EPYC, Intel Xeon).", "search by a learned potential (OrbMol-v2) plus a model of solvation (28 atoms): 2,044 s on 16 vCPUs (AMD EPYC).", "relaxation of the lowest candidates by B3LYP-D4 in C-PCM water, in PySCF (28 atoms): 419 s on 8 vCPUs (AMD EPYC).", "vibrations by B3LYP-D4 in C-PCM water, in PySCF (28 atoms): 659 s on 16 vCPUs (AMD EPYC).", "def2-TZVPD single points in PySCF, in four functionals in SMD water, and in ωB97M-V also in C-PCM and a vacuum, 8 runs (38 atoms): 1,104 to 1,625 s each on 8 vCPUs (AMD EPYC, Intel Xeon).", "def2-TZVPD single points in PySCF, in four functionals in SMD water, and in ωB97M-V also in C-PCM and a vacuum, 5 runs (3 to 28 atoms): 18 to 758 s each on 4 vCPUs (AMD EPYC, Intel Xeon)."]}